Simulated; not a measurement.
{"series": "A molecule parts over two of the surface's atoms (the proton's relay: none; the surface: fluorinated bixbyite Y₂O₃(111), with 3.1 bridging F per nm²; the atoms to which its halves are drawn: Y and O)", "what_changes": "the etchant", "about": "These values are gathered from the members' own records, and the series may have further members that aren't given here. A pair of members is compared in the methods that have both. The methods disagree on it if two put it in opposite orders, each by more than any stated margin, and it's otherwise too close to tell if one is within that margin. Signs are counted likewise. A percentage is null where the mean size is within the margin. Agreement between methods doesn't show that they're right.", "quantities": [{"quantity": "the largest rise on the whole way from the reactants to the products, any desorption included, in eV", "methods_and_checks": ["Plane-wave PAW DFT on slabs in VASP 6.6.1, with no zero-point terms. A learned potential proposed the structures, r²SCAN+rVV10 converged them, and any other method is a single point on those. This sort of step hasn't been checked against measurements. Where 17 saddles from the same search were set against experiments, mostly for small molecules on silicon and metals, r²SCAN+rVV10's energy from the gas was off by 0.38 eV on average (70% of their mean size), and too low in 16. These checks, and any counts of repeated searches, are from calculations in our DFT code, another code. The quickest 26 of 28 steps that were searched afresh in both codes had the same sort of outcome, though in one a search found only a part of the path. Their r²SCAN+rVV10 barriers and other energies differed by a mean 0.018 eV (under 2%), and by at most 0.05 eV but for two reaction energies (0.13 and 0.28 eV), whose searches probably found different products. The other 2 weren't compared. RPBE has no dispersion term, so can put a state that dispersion binds, as it does a large adsorbed molecule, far too high. The methods' agreement is therefore also counted without it."], "members": [{"member": "HBr", "note": "No saddle was found.", "r²SCAN+rVV10": 0.0}, {"member": "HCl", "note": "No saddle was found.", "r²SCAN+rVV10": 0.0}, {"member": "HF", "note": "No saddle was found.", "r²SCAN+rVV10": 0.0}]}, {"quantity": "the reaction energy, in eV", "methods_and_checks": ["Plane-wave PAW DFT on slabs in VASP 6.6.1, with no zero-point terms. A learned potential proposed the structures, r²SCAN+rVV10 converged them, and any other method is a single point on those. This sort of step hasn't been checked against measurements. Where 17 saddles from the same search were set against experiments, mostly for small molecules on silicon and metals, r²SCAN+rVV10's energy from the gas was off by 0.38 eV on average (70% of their mean size), and too low in 16. These checks, and any counts of repeated searches, are from calculations in our DFT code, another code. The quickest 26 of 28 steps that were searched afresh in both codes had the same sort of outcome, though in one a search found only a part of the path. Their r²SCAN+rVV10 barriers and other energies differed by a mean 0.018 eV (under 2%), and by at most 0.05 eV but for two reaction energies (0.13 and 0.28 eV), whose searches probably found different products. The other 2 weren't compared. RPBE has no dispersion term, so can put a state that dispersion binds, as it does a large adsorbed molecule, far too high. The methods' agreement is therefore also counted without it."], "members": [{"member": "HBr", "note": "Its path ends as Br (on 3 Y) + H (on 1 O).", "r²SCAN+rVV10": -2.86, "HSE06-D3(BJ)": -3.0, "rev-vdW-DF2": -2.6, "RPBE": -2.08}, {"member": "HCl", "note": "Its path ends as Cl (on 3 Y) + H (on 1 O).", "r²SCAN+rVV10": -2.72, "HSE06-D3(BJ)": -2.79, "rev-vdW-DF2": -2.47, "RPBE": -1.99}, {"member": "HF", "note": "Its path ends as F (on 3 Y) + H (on 1 O).", "r²SCAN+rVV10": -2.39, "HSE06-D3(BJ)": -2.31, "rev-vdW-DF2": -2.19, "RPBE": -1.83}], "agreement": {"margin": 0.03, "all methods but RPBE": {"on_each_member's_sign": {"agree": 3, "disagree": 0}, "on_each_pair's_order": {"agree": 3, "disagree": 0}}, "all methods": {"on_each_member's_sign": {"agree": 3, "disagree": 0}, "on_each_pair's_order": {"agree": 3, "disagree": 0}}, "HSE06-D3(BJ) against r²SCAN+rVV10": {"on_each_member's_sign": {"agree": 3, "disagree": 0}, "on_each_pair's_order": {"agree": 3, "disagree": 0}, "mean_difference": -0.0433, "mean_absolute_difference_as_percent_of_the_mean_size": 3.6, "mean_absolute_difference_in_changes_between_members_as_percent_of_their_mean_size": 46.8}, "rev-vdW-DF2 against r²SCAN+rVV10": {"on_each_member's_sign": {"agree": 3, "disagree": 0}, "on_each_pair's_order": {"agree": 3, "disagree": 0}, "mean_difference": 0.237, "mean_absolute_difference_as_percent_of_the_mean_size": 8.9, "mean_absolute_difference_in_changes_between_members_as_percent_of_their_mean_size": 12.8}, "RPBE against r²SCAN+rVV10": {"on_each_member's_sign": {"agree": 3, "disagree": 0}, "on_each_pair's_order": {"agree": 3, "disagree": 0}, "mean_difference": 0.69, "mean_absolute_difference_as_percent_of_the_mean_size": 26.0, "mean_absolute_difference_in_changes_between_members_as_percent_of_their_mean_size": 46.8}}}]}